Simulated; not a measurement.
{"series": "Reduction of Sn(IV) with 2 × chloride, at a net charge of q, to Sn(II), with no proton", "what_changes": "the net charge q, by protons", "about": "These values are gathered from the members' own records, and the series may have further members that aren't given here. A pair of members is compared in the methods that have both. The methods disagree on it if two put it in opposite orders, each by more than any stated margin, and it's otherwise too close to tell if one is within that margin. Signs are counted likewise. A percentage is null where the mean size is within the margin. Agreement between methods doesn't show that they're right.", "quantities": [{"quantity": "standard potential against the hydrogen electrode, in V, with no outer waters", "methods_and_checks": ["Single points in def2-TZVPD and SMD water, with any CCSD(T) in a local approximation (DLPNO) and near its basis limit, on B3LYP-D4's structures and vibrations of the lowest forms that a learned potential proposed, at 25 °C. Each species' form was chosen by ωB97M-V, allowing for outer waters, and so needn't be its lowest without them, or in another method. Against 76 potentials that were measured, or follow from measured constants, ωB97M-V's values with no outer waters were 0.47 V off on average (83% of their mean size), with a mean error of +0.43. The other methods' average misses were: PBE0-D3(BJ) 0.36, r²SCAN-D4 0.27, LC-ωPBE-D3(BJ) 0.44, CCSD(T) 0.29 (on 12). Between like-charged cases that differ only in the ion or the ligand, the 104 changes were off by 29% of their measured mean size, and 99% of the 83 of 0.2 V or more had the right sign. Within one oxidation state, the 46 changes were off by 18% of their measured mean size, and 100% of the 35 of 0.2 V or more had the right sign. The check of ωB97M-V, whose marks were 0.3 V, 50% and 85%, was missed."], "members": [{"member": "q = +2", "note": "[SnCl₂(H₂O)₄]²⁺ + 2 e⁻ ⇌ [SnCl₂(H₂O)] + 3 H₂O.", "ωB97M-V": 0.98, "PBE0-D3(BJ)": 0.91, "r²SCAN-D4": 0.81, "LC-ωPBE-D3(BJ)": 0.73, "CCSD(T)": 0.88}, {"member": "q = 0", "note": "[SnCl₂(OH)₂(H₂O)₂] + 2 e⁻ ⇌ [SnCl₂(OH)₂]²⁻ + 2 H₂O.", "ωB97M-V": -0.04, "PBE0-D3(BJ)": -0.15, "r²SCAN-D4": -0.22, "LC-ωPBE-D3(BJ)": -0.3, "CCSD(T)": -0.2}], "agreement": {"margin": 0.05, "all methods": {"on_each_member's_sign": {"agree": 1, "disagree": 0, "too_close_to_tell": 1}, "on_each_pair's_order": {"agree": 1, "disagree": 0}}, "PBE0-D3(BJ) against ωB97M-V": {"on_each_member's_sign": {"agree": 1, "disagree": 0, "too_close_to_tell": 1}, "on_each_pair's_order": {"agree": 1, "disagree": 0}, "mean_difference": -0.09, "mean_absolute_difference_as_percent_of_the_mean_size": 17.6, "mean_absolute_difference_in_changes_between_members_as_percent_of_their_mean_size": 3.9}, "r²SCAN-D4 against ωB97M-V": {"on_each_member's_sign": {"agree": 1, "disagree": 0, "too_close_to_tell": 1}, "on_each_pair's_order": {"agree": 1, "disagree": 0}, "mean_difference": -0.175, "mean_absolute_difference_as_percent_of_the_mean_size": 34.3, "mean_absolute_difference_in_changes_between_members_as_percent_of_their_mean_size": 1.0}, "LC-ωPBE-D3(BJ) against ωB97M-V": {"on_each_member's_sign": {"agree": 1, "disagree": 0, "too_close_to_tell": 1}, "on_each_pair's_order": {"agree": 1, "disagree": 0}, "mean_difference": -0.255, "mean_absolute_difference_as_percent_of_the_mean_size": 50.0, "mean_absolute_difference_in_changes_between_members_as_percent_of_their_mean_size": 1.0}, "CCSD(T) against ωB97M-V": {"on_each_member's_sign": {"agree": 1, "disagree": 0, "too_close_to_tell": 1}, "on_each_pair's_order": {"agree": 1, "disagree": 0}, "mean_difference": -0.13, "mean_absolute_difference_as_percent_of_the_mean_size": 25.5, "mean_absolute_difference_in_changes_between_members_as_percent_of_their_mean_size": 5.9}}}]}